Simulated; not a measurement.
{"formula": "NiPd4In5", "space_group": "P4/mmm", "property": "relaxed structure and formation energy", "method": {"name": "r²SCAN", "program": "dft", "known_error": "On alloys and other crystals with few anions or none in our tests, it missed measured formation enthalpies by 0.05 eV per atom and volumes by 1.5% on average. Its competing phases and elements may have used any of our builds. Put on one zero, their energies agreed within 0.13 meV per atom in nine of ten, but about one magnetic run in fifty ended in another state."}, "notes": ["A learned potential took the relaxation's first steps, and DFT finished it. No distortion of lower symmetry was looked for, except any that an order of spins or orbitals brings, so the crystal may be unstable against one.", "The hull is built from a list of measured and predicted phases of these elements, in the same method. Most of those were relaxed by a learned potential and then loosely by DFT, which in a few left the potential's cell as it was.", "In our tests the cohesive energies of 22 transition metals missed by 0.4 eV per atom on average, and a compound carries its elements' errors in proportion.", "The states at the Fermi level are averaged over about 0.1 eV.", "A label such as Pd1 counts that element's sites, in the structure's order.", "Our list of phases has no other structure of this formula, so none was compared."], "structure": {"cell": {"a": 3.224, "c": 16.337}, "sites": [["Ni", "1a", 0, 0, 0], ["Pd", "2g", 0, 0, 0.1934], ["Pd", "2g", 0, 0, 0.3977], ["In", "1d", 0.5, 0.5, 0.5], ["In", "2h", 0.5, 0.5, 0.0919], ["In", "2h", 0.5, 0.5, 0.2958]], "relaxed_in": "r²SCAN", "before_relaxation": {"source": "a calculated one from the Alexandria database", "space_group": "P4/mmm", "cell": {"a": 3.285, "c": 16.308}, "sites": [["Ni", "1a", 0, 0, 0], ["Pd", "2g", 0, 0, 0.1936], ["Pd", "2g", 0, 0, 0.3977], ["In", "1d", 0.5, 0.5, 0.5], ["In", "2h", 0.5, 0.5, 0.0928], ["In", "2h", 0.5, 0.5, 0.2963]]}}, "values": {"formation_energy_eV_per_atom": -0.472, "energy_above_hull_meV_per_atom": 35, "cohesive_energy_eV_per_atom": 3.78, "band_gap_eV": 0.0, "states_at_fermi_level_per_eV_per_atom": 0.33, "unenhanced_sommerfeld_coefficient_mJ_per_K2_per_mol_of_atoms": 0.78, "density_g_per_cm3": 10.35, "volume_Å3_per_atom": 16.98, "magnetic_order": "none", "dimensions_of_bonding": 3, "is_polar": false, "nearest_neighbours_Å": {"Ni–In": 2.73, "Pd–In": 2.82}, "neighbours": {"Ni": "8 In at 2.73 Å and 2 Pd at 3.16 Å", "Pd1": "8 In (4 at 2.82 and 4 at 2.83 Å), 1 Ni at 3.16 Å and 4 Pd at 3.22 Å", "Pd2": "8 In (4 at 2.82 and 4 at 2.83 Å) and 4 Pd at 3.22 Å", "In1": "8 Pd at 2.83 Å and 4 In at 3.22 Å", "In2": "4 Ni at 2.73 Å, 4 Pd at 2.82 Å and 5 In (1 at 3.00 and 4 at 3.22 Å)", "In3": "8 Pd (4 at 2.82 and 4 at 2.83 Å) and 4 In at 3.22 Å"}, "shortest_distances_of_other_pairs_Å": {"Ni–Ni": 3.22}, "lowest_mixture_of_other_formulas": [{"formula": "Pd2In3", "space_group": "P-3m1", "share_of_atoms": 0.691, "formation_energy_eV_per_atom": -0.556, "structure_is_from": "the Materials Project"}, {"formula": "Pd13In9", "space_group": "P-3m1", "share_of_atoms": 0.209, "formation_energy_eV_per_atom": -0.588, "structure_is_by_analogy": true}, {"formula": "Ni", "share_of_atoms": 0.1}], "energy_above_that_mixture_meV_per_atom": 35}, "notes_on_the_results": {"notes": ["The formation energy is relative to ferromagnetic fcc Ni, fcc Pd (ferromagnetic in r²SCAN, unlike the real metal; the moments lower that metal by about 10 meV per Pd atom) and tetragonal In.", "The relaxed crystal is itself among the listed phases, one from Alexandria.", "No lower state came from starting with parallel or opposed spins."]}, "run_times": {"relaxation_and_ground_state": ["The learned potential PET-OMat, first guess at the structure, which DFT may not use (10 atoms): 9 s on 4 vCPUs (Intel Xeon).", "r²SCAN single point, 6 runs (10 atoms): from 14 s (50 k-points, spin-polarised) to 27 s (484 k-points) on 4 vCPUs (Intel Xeon), summing to 2.2 min.", "r²SCAN single point, 4 runs (20 atoms, 128 k-points, spin-polarised, light settings): 10 to 22 s each on 16 vCPUs, summing to 62 s.", "r²SCAN relaxation, 2 runs (10 atoms): 8 s (256 k-points, 6 steps) and 31 s (484 k-points, 4 steps) on 16 vCPUs.", "r²SCAN single point with band energies (10 atoms, 288 k-points, bands at 145 k-points): 18 s on 16 vCPUs (Intel Xeon).", "Together these used 41 vCPU-minutes."]}}